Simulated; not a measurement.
{"formula": "C6H12Li2O12S2", "space_group": "P-1", "property": "Seebeck coefficient against doping and temperature", "of": {"carriers": "electrons"}, "method": {"name": "Boltzmann equation at a constant relaxation time, on r²SCAN's bands with spin–orbit coupling and without rVV10", "program": "The DFT code and BoltzTraP2 26.3.1", "known_error": "In our only tests with gaps over 1 eV in r²SCAN, on three oxides and TiCoSb, whose gaps reach 2.2 eV, it fell short of all 14 measured coefficients, typically by a third."}, "notes": ["BoltzTraP2 interpolated the bands from 62 k-points that symmetry leaves distinct, and misses further points near the edges by about 1 meV.", "Each mass is that of one parabolic band with as many electrons and the same conductivity or Seebeck coefficient.", "The values without an axis are for grains of all orientations side by side. In so low a symmetry the axes are the conductivity's principal ones, which are found anew at each doping and temperature.", "While one sign of carrier conducts, the coefficient depends on how the relaxation time changes with energy, and not on its length. The second set of values has scattering in proportion to the density of states, which in doped crystals missed measurements by more, nearly always falling short, and sometimes had the wrong sign.", "The highest power factor is sought among the dopings of 10¹⁷ to 10²¹ per cm³ that give the coefficient the carriers' own sign, and leave the Fermi level within 0.5 eV of the gap.", "Doping only moves the Fermi level in the static crystal's bands, which is crude at 10²¹ per cm³. Phonon drag and polarons are left out, and whether the crystal can be so doped or so heated isn't calculated.", "The remaining notes are on the crystal's structure and ground state.", "The gap in r²SCAN+rVV10 is typically 20 to 30% too narrow, by our tests."], "caution": "Some of these results are doubtful; see the notes after them.", "structure": {"cell": {"a": 6.196, "b": 7.092, "c": 8.088, "alpha": 72.7, "beta": 69.34, "gamma": 66.55}, "sites": [["Li", "2i", 0.1975, 0.318, 0.0997], ["H", "2i", 0.0928, 0.0071, 0.3101], ["H", "2i", 0.1787, 0.0953, 0.4203], ["H", "2i", 0.2849, 0.6739, 0.8733], ["H", "2i", 0.3489, 0.6967, 0.0837], ["H", "2i", 0.3609, 0.9042, 0.9478], ["H", "2i", 0.4679, 0.2195, 0.3959], ["C", "2i", 0.3409, 0.3938, 0.6075], ["C", "2i", 0.3581, 0.5504, 0.6691], ["C", "2i", 0.4816, 0.3425, 0.4407], ["O", "2i", 0.1084, 0.5684, 0.2243], ["O", "2i", 0.1454, 0.1112, 0.6552], ["O", "2i", 0.2026, 0.0796, 0.2992], ["O", "2i", 0.1996, 0.1686, 0.9173], ["O", "2i", 0.2183, 0.5919, 0.8348], ["O", "2i", 0.4336, 0.751, 0.9633], ["S", "2i", 0.1301, 0.2664, 0.7476]], "relaxed_in": "r²SCAN+rVV10", "starting_structure": "a measured one from the Crystallography Open Database"}, "values": {"net_doping_per_cm3": [1e+18, 1e+19, 1e+20, 1e+21], "seebeck_coefficient_microvolt_per_K": {"300 K": [-724, -525, -327, -126], "600 K": [-748, -549, -350, -141], "900 K": [-753, -554, -355, -145]}, "seebeck_coefficient_with_scattering_by_density_of_states_microvolt_per_K": {"300 K": [-680, -482, -284, -95], "600 K": [-730, -532, -332, -128], "900 K": [-744, -545, -346, -137]}, "seebeck_coefficient_by_axis_microvolt_per_K": {"best conducting": {"300 K": [-731, -533, -334, -132], "600 K": [-751, -552, -353, -144], "900 K": [-755, -556, -357, -146]}, "second": {"300 K": [-711, -513, -314, -114], "600 K": [-741, -542, -343, -135], "900 K": [-749, -550, -351, -141]}, "third": {"300 K": [-712, -514, -316, -117], "600 K": [-743, -544, -345, -137], "900 K": [-750, -552, -352, -143]}}, "conductivity_over_relaxation_time_1e18_per_ohm_m_s": {"300 K": [0.0023, 0.023, 0.23, 1.9], "600 K": [0.0013, 0.013, 0.12, 1.1], "900 K": [0.00086, 0.0086, 0.084, 0.72]}, "conductivity_over_relaxation_time_by_axis_1e18_per_ohm_m_s": {"best conducting": {"300 K": [0.0043, 0.043, 0.43, 3.6], "600 K": [0.0025, 0.025, 0.24, 2.1], "900 K": [0.0017, 0.017, 0.17, 1.4]}, "second": {"300 K": [0.0022, 0.022, 0.21, 1.6], "600 K": [0.0011, 0.011, 0.11, 0.88], "900 K": [0.00072, 0.0072, 0.071, 0.6]}, "third": {"300 K": [0.00048, 0.0048, 0.047, 0.36], "600 K": [0.00025, 0.0025, 0.024, 0.2], "900 K": [0.00016, 0.0016, 0.016, 0.14]}}, "fermi_level_above_the_conduction_band_bottom_eV": {"300 K": [-0.17, -0.11, -0.05, 0.02], "600 K": [-0.39, -0.27, -0.15, -0.02], "900 K": [-0.61, -0.44, -0.25, -0.06]}, "conductivity_mass_in_electron_masses": {"300 K": [12, 12, 12, 15], "600 K": [22, 22, 23, 27], "900 K": [33, 33, 33, 39]}, "seebeck_mass_in_electron_masses": {"300 K": [6.0, 5.9, 5.9, 4.8], "600 K": [3.6, 3.6, 3.5, 2.8], "900 K": [2.5, 2.5, 2.4, 1.9]}, "highest_power_factor_over_relaxation_time_1e10_W_per_m_K2_s": {"300 K": 3.7, "600 K": 2.5, "900 K": 1.8}, "doping_at_that_power_factor_per_cm3": {"300 K": 4e+20, "600 K": 5e+20, "900 K": 5e+20}, "seebeck_coefficient_at_that_power_factor_microvolt_per_K": {"300 K": -197, "600 K": -203, "900 K": -207}, "gap_of_these_bands_eV": 3.48}, "ground_state": {"method": "r²SCAN+rVV10", "program": "dft", "energy_above_hull_meV_per_atom": 104, "magnetic_order": "none"}, "notes_on_the_results": {"notes": ["The electrons are so heavy that they may hop rather than move in bands, which the calculation assumes.", "The bands have a gap of 3.48 eV, against a gap of 3.48 eV without spin–orbit coupling.", "Within 0.3 eV of their bottom, the conduction bands have minima at the zone-boundary point k = (0, 0.5, 0) (one valley). Here k is in the reciprocal axes of the conventional cell. Valleys with a barrier of under 15 meV between them count as one.", "The remaining notes are on the crystal's structure and ground state.", "Its volume ends 6% smaller than in the measured structure from which it began. The calculation leaves out thermal and zero-point expansion."]}, "run_times": {"this_property": ["r²SCAN single point, 2 runs (34 atoms): 7 s (48 k-points) and 11 s (120 k-points) on 16 vCPUs (AMD EPYC).", "r²SCAN single point with band energies, 2 runs (34 atoms, 48 k-points): 12 s (bands at 67 k-points) and 17 s (bands at 155 k-points) on 16 vCPUs (AMD EPYC).", "r²SCAN+SOC single point with band energies, 2 runs (34 atoms, 48 k-points): 40 s (bands at 40 k-points) and 49 s (bands at 62 k-points) on 16 vCPUs (Intel Xeon).", "BoltzTraP2, band interpolation and Boltzmann transport (34 atoms, 4 bands, 62 irreducible k-points): 3 s on 4 vCPUs (Intel Xeon).", "BoltzTraP2, band interpolation and search for valleys (34 atoms, 4 bands, 62 irreducible k-points): 2 s on 4 vCPUs (Intel Xeon).", "Together these used 37 vCPU-minutes."]}}